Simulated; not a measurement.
{"fragment": "iPr-amd", "formula": "C8H17N2", "abbreviations": {"iPr-amd": "N,N'-diisopropylacetamidinate, C8H17N2"}, "face": "NiAl(110)", "about": "Part of a network of reactions for the thermal atomic layer deposition of NiAl on itself. The slab was cut from the crystal at rev-vdW-DF2's lattice (a = 2.881 Å), and is 6.2 Å thick, with its lowest 50% of atoms held and Al and Ni outermost. In rev-vdW-DF2 it had the lowest surface energy of 8 endings of 5 low-index faces that aren't polar, each in its smallest cell, at chemical potentials midway between those of the film's equilibria with its two neighbouring solids. In rev-vdW-DF2's tests of this slab with Cl, CO and an adatom, a finer k-mesh than the energies' moved an energy of adsorption by up to 0.02 eV (1.2%), a wider cell (where the site was the same) by 0.01 eV (1.1%), and more held layers by 0.04 eV (2.9%), where the percentages are of those energies' mean size.", "method": "Plane-wave PAW DFT. rev-vdW-DF2 made the structures and vibrations, from starts that learned potentials proposed, and r²SCAN+rVV10, optB88-vdW and RPBE are single points on those structures. optB88-vdW is close kin to rev-vdW-DF2, so their agreement shows little, and RPBE has no dispersion, so it binds large fragments too weakly. A star marks what is adsorbed. Each fragment is alone in its cell on a clean face, where a film that grows is crowded and rough. Energies are electronic, with no zero-point energy unless they say so. The slab is Al56Ni56, with its lowest 56 atoms held, in a cell of 1.64 nm² by 25 Å, with a dipole correction. Its k-mesh is 2×2 shifted for structures and 3×3 for energies, which are extrapolated from a Gaussian smearing of 0.2 eV. Each energy had a search for lower electronic states. rev-vdW-DF2's also tested for a magnet, and the other methods have spin only where it found one. Free molecules and solids were relaxed in rev-vdW-DF2 too, in cells and meshes of their own, and each method has one cutoff for them and the slab. Atoms count as bonded within 1.22 times the sum of their covalent radii plus 0.1 Å, and hollows of different stacking aren't told apart. Wavenumbers are with the slab held still, so by the reduced mass the stretch of a bond to one of its atoms is too low, by up to about half where that atom is much the lighter.", "search": "The learned potential PET-MAD relaxed 112 starts, which were made by docking it at random sites. It then tried 96 changes to the lowest. Another learned potential relaxed 144 more starts. DFT relaxed 4 of the proposed structures.", "known_errors": ["Against 9 binding energies of H, O and small molecules on Ru, Rh and Ir, derived from measurements, the mean absolute error was 0.33 eV (29% of the mean size) in rev-vdW-DF2, 0.49 (43%) in r²SCAN+rVV10, 0.33 (29%) in optB88-vdW and 0.29 (25%) in RPBE. In rev-vdW-DF2, all of them were too strong. RPBE's error is mostly that of NH₃ and two alkanes, which it binds too weakly or not at all. In rev-vdW-DF2, 7 differences between them of over 0.2 eV (0.61 on average) were 25% off, and 100% had the right sign. So rev-vdW-DF2 missed our pass mark (0.2 eV and 25%, with differences under 50% off and 85% right in sign). Trends between faces are barely tested. No measured case had a halogen, a precursor or a large ligand, or was on Mo or a compound.", "A random 75 early fragments were searched again, about three times as hard and from another seed. In rev-vdW-DF2 that found a state over 0.1 eV lower (3% of a mean formation energy) in 6 of them, by at most 0.8 eV. The larger ones among them had had about 50 to 65 starts on PET-MAD, where later ones have 112."], "formation_energy_eV": {"reaction": "8 CH4(g) + 2 NH3(g) → iPr-amd* + 10.5 H2(g)", "rev-vdW-DF2": 5.4, "r²SCAN+rVV10": 6.23, "optB88-vdW": 5.15, "RPBE": 8.68, "range": "3.53 eV, 55% of their mean size (1.08 eV without RPBE)", "signs": "agree"}, "in_rev-vdW-DF2": {"bonded": "N to 1 Al (×2)", "bonds_to_the_slab_Å": {"N6–Al(s)": [1.98], "N17–Al(s)": [1.97]}, "own_bonds_Å": {"C1–C5": 1.51, "C5–N6": 1.34, "N6–C7": 1.48, "C7–C9": 1.53, "C7–C13": 1.53, "C5–N17": 1.34, "N17–C18": 1.48, "C18–C20": 1.53, "C18–C24": 1.53}, "bader_charge_e": -0.93, "bader_charges_e": {"C1": 0.02, "C5": 1.02, "N6": -1.34, "C7": 0.31, "C9": 0.02, "C13": 0.02, "N17": -1.34, "C18": 0.31, "C20": 0.01, "C24": 0.02}, "work_function_eV": {"clean": 4.87, "with_it": 3.99}, "largest_move_of_a_slab_atom_Å": 0.2, "poses_and_their_eV_above_it_on_the_structures_mesh": [["N to 1 Al (×2)", 0.0], ["N to 1 Ni; N to 1 Al", 0.22], ["C to 1 Ni; N to 1 Al and 1 Ni (×2)", 0.32]], "structure_Å": "C1 0.00 0.00 4.25; H2 0.03 0.99 4.71; H3 0.96 -0.49 4.47; H4 -0.80 -0.58 4.73; C5 -0.18 0.09 2.76; N6 -0.84 -0.86 2.09; C7 -1.26 -2.14 2.71; H8 -1.50 -2.77 1.82; C9 -0.18 -2.93 3.45; H10 -0.03 -2.61 4.49; H11 -0.47 -3.99 3.46; H12 0.78 -2.86 2.91; C13 -2.59 -2.04 3.47; H14 -2.49 -1.51 4.44; H15 -3.34 -1.50 2.87; H16 -2.97 -3.05 3.68; N17 0.38 1.10 2.07; C18 0.78 2.38 2.71; H19 1.02 3.02 1.83; C20 2.08 2.32 3.51; H21 1.96 1.85 4.50; H22 2.85 1.76 2.96; H23 2.45 3.35 3.67; C24 -0.36 3.13 3.41; H25 -1.27 3.10 2.78; H26 -0.62 2.74 4.40; H27 -0.07 4.19 3.53; Al(s) -1.41 -0.70 0.20; Al(s) 0.92 0.97 0.19"}, "run_times": ["a search for a fragment's poses with the learned potential PET-MAD (139 atoms): 1,206 s on 16 vCPUs (AMD EPYC).", "relaxations with a learned potential, and not DFT (139 atoms): 30 s on one shared H100.", "rev-vdW-DF2 relaxation of a slab, 5 runs (112 to 139 atoms): 39 to 499 s each on 16 vCPUs (AMD EPYC).", "rev-vdW-DF2 single point on a slab, with a search for lower electronic states, 3 runs (112 to 139 atoms): 30 to 579 s each on 16 vCPUs (AMD EPYC).", "r²SCAN+rVV10 single point on a slab, with a search for lower electronic states, 2 runs (112 to 139 atoms): 181 to 389 s each on 16 vCPUs (AMD EPYC).", "optB88-vdW single point on a slab, with a search for lower electronic states, 2 runs (112 to 139 atoms): 49 to 105 s each on 16 vCPUs (AMD EPYC).", "RPBE single point on a slab, with a search for lower electronic states, 2 runs (112 to 139 atoms): 39 to 99 s each on 16 vCPUs (AMD EPYC).", "rev-vdW-DF2 force constants of an adsorbate by finite differences in the DFT code, 5 runs (139 atoms): 956 to 1,386 s each on 16 vCPUs (AMD EPYC)."]}